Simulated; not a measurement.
{"formula": "Sr2CaMoO6", "space_group": "Pmmn", "property": "effective masses", "method": {"name": "r²SCAN without spin–orbit coupling or phonons, as the bare bands' conductivity masses, averaged over each edge's carriers at 300 K", "program": "The DFT code and BoltzTraP2 26.3.1", "known_error": "In our tests against HSE06 with spin–orbit coupling, r²SCAN's mean masses were 8% off for the electrons of 12 semiconductors and 13% off for the holes of nine, which were mostly too light."}, "notes": ["A carrier's mass is the harmonic mean over directions.", "The distance to the next band is the least at one k-point, among the states within 0.1 eV of the edge.", "Coordinates of k are in the reciprocal axes of the conventional cell.", "The remaining notes are on the crystal's structure and ground state.", "A real form can lie above another if it is made at high pressure or temperature. DFT can also misrank two forms, as r²SCAN puts rutile above anatase, and hcp Co above bcc.", "The gap in r²SCAN is typically 20 to 30% too narrow, by our tests."], "structure": {"origin_choice": 2, "cell": {"a": 5.759, "b": 8.22, "c": 6.008}, "sites": [["Sr", "4e", 0.25, 0.0132, 0.2032], ["Ca", "2a", 0.25, 0.25, 0.7278], ["Mo", "2b", 0.25, 0.75, 0.7587], ["O", "4e", 0.25, 0.5188, 0.7787], ["O", "4f", 0.5058, 0.25, 0.4443], ["O", "4f", 0.5202, 0.25, 0.9976]], "relaxed_in": "r²SCAN", "starting_structure": "a calculated one from the Materials Project"}, "values": {"electron_mass_mₑ": 1.3, "electron_masses_by_direction_mₑ": {"along b": 0.98, "along a": 1.4, "along c": 2.0}, "electron_density_of_states_mass_mₑ": 2.4, "effective_density_of_conduction_states_at_300_K_per_cm3": 9.6e+19, "conduction_bottom_at": "near k = (0.46, 0, 0.49)", "distance_to_the_next_conduction_band_eV": 0.0, "hole_mass_mₑ": 1.8, "hole_masses_by_direction_mₑ": {"along a": 0.9, "along c": 2.1, "along b": 20}, "hole_density_of_states_mass_mₑ": 3.0, "effective_density_of_valence_states_at_300_K_per_cm3": 1.3e+20, "valence_top_at": "Γ", "distance_to_the_next_valence_band_eV": 0.0}, "ground_state": {"method": "r²SCAN", "program": "dft", "energy_above_hull_meV_per_atom": 63, "magnetic_order": "none"}, "notes_on_the_results": {"notes": ["The remaining notes are on the crystal's structure and ground state.", "The crystal's relaxation began in space group Pmm2 with 20 atoms in the primitive cell, and ended within 0.03 Å of the higher symmetry of space group Pmmn.", "The crystal lies 63 meV per atom above another structure of this formula, a measured one (COD 1536764) in space group P2_1/c."]}, "run_times": {"this_property": ["r²SCAN single point with band energies, 6 runs (20 atoms, 36 k-points): from 6 s (bands at 58 k-points) to 45 s (bands at 320 k-points) on 16 vCPUs, summing to 2.7 min.", "r²SCAN single point with band energies (20 atoms, 36 k-points, bands at 1 k-point): 14 s on 4 vCPUs (AMD EPYC).", "BoltzTraP2, band interpolation and Boltzmann transport (20 atoms, 9 bands, 579 irreducible k-points): 19 s on 4 vCPUs (AMD EPYC).", "Together these used 46 vCPU-minutes."]}}